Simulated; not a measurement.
{"film": "amorphous In–Zn oxide (In:Zn = 5:1)", "defect": "none", "method": "Plane-wave PAW DFT in VASP 6.6.1, with the potentials In_d, Ga_d_GW, Zn, O and H, at 450 eV, in a periodic amorphous cell of about 72 metal atoms, made self-consistent at the one k-point (¼, ¼, ¼). Each run begins with a rough one in PBEsol, which in a charged cell gives a BRMIX warning, as it starts from neutral atoms. Every run is a single point at a structure that r²SCAN relaxed in our DFT code, in a cell that a learned potential had quenched. The O K edge is the absorption of X-rays by one O's 1s electron, in the dipole approximation, as the mean of three polarisations. The cell is made self-consistent, without spin, with a whole 1s electron or half of one taken from that O and from the cell, in the meta-GGA r²SCAN or LAK. With that density held, the empty levels are found at four special k-points. A line's energy is its level, plus the cost in total energy of the whole hole in the same functional, plus one constant for each method, which puts crystalline ZnO's highest peak at 537.6 eV, the median of seven published spectra, which span 1.1 eV. Lines are Gaussians, 1 eV wide at half height, and there are no vibrations or excitations of a second electron. Everything is for 528 to 548 eV. The edge is where the cross-section first reaches 0.25 Mb, the mean energy is weighted by it, and a peak is a maximum that stands out by 3% of the highest. An initial-state shift is the depth of r²SCAN's 1s level with no hole, less the mean in the perfect cell. The O were drawn at random. In, Ga and Zn count as bonded to O within 2.65, 2.35 and 2.5 Å, and to H within 2.45, 2.2 and 2.25, and H to O within 1.3.", "film's_making": "The film is modelled by 7 cubic, periodic and stoichiometric cells of 174 atoms, with no surface and no hydrogen of their own. A learned potential cooled each from a melt, at 30 K/ps from 1,900 to 700 K, at no pressure. Most compositions were cooled more slowly, but those like this one then tend to crystallise. 1 more of this film's cells was dropped for beginning to crystallise. r²SCAN relaxed the cells to zero pressure, though a cube keeps a shear stress of about 1 GPa, and aged them: it put a vacancy (neutral, and +2) or a proton at each O, or a hydride beside each metal atom, relaxed, undid that and relaxed again, and kept any form that was over 0.04 eV lower with no O–O or metal–metal bond. A wider search can still find lower ones. A sputtered or ALD film isn't made so, and its structure may differ.", "known_errors": "At three sites in r²SCAN with a whole hole, a 3×3×3 mesh in place of the four k-points changed the cross-section by 1% on average, and moved the edge and peaks by at most 0.1 eV, though a faint peak can come or go. No larger cell was tried, and no second code has repeated a spectrum.", "lab_check": "Six measured peaks of crystalline β-Ga₂O₃, In₂O₃ and Mg(OH)₂ were compared with our nearest ones. On the scale that we had fixed beforehand, from the highest peaks of ZnO and MgO, r²SCAN's with a whole hole were 1.0 eV off on average, or 30% of the peaks' spacing, which misses our bar of 15%. That matched different peaks of MgO, so after seeing the spectra we set the scale here on ZnO alone. On it the miss is 0.5 eV (15%) with a whole hole in either functional, which is no fresh test. Half a hole does as well on the oxides, but gives no separate first peak in the hydroxide. The heights weren't checked, and we found no measured spectrum of a film like these or of a defect.", "series": "O K edges: perfect cells of amorphous In–Zn oxide (In:Zn = 5:1)", "cell": {"name": "cell 6", "atoms": "In60 Zn12 O102", "side_Å": 13.24, "film's_density_g/cm³": 6.63}, "atoms": [{"O": "atom 135", "neighbours_(and_how_many_O_each_metal_has)": "In at 2.07 Å (5 O), In at 2.08 Å (5 O), In at 2.08 Å (6 O)", "initial-state_shift_in_r²SCAN_eV": -0.27, "cross-section_in_Mb_at_every_0.5_eV_from_528_eV": {"r²SCAN, whole hole": "0.00 0.00 0.00 0.00 0.01 0.04 0.13 0.31 0.56 0.83 1.07 1.01 0.76 0.63 0.61 0.55 0.47 0.46 0.52 0.56 0.55 0.55 0.59 0.67 0.71 0.64 0.53 0.48 0.45 0.44 0.43 0.40 0.38 0.37 0.35 0.34 0.39 0.44 0.47 0.45 0.37"}, "peaks_in_eV_(and_Mb)": {"r²SCAN, whole hole": "533.1 (1.09), 539.9 (0.71), 547.1 (0.47)", "r²SCAN, half a hole": "533.2 (1.13), 537.4 (0.65), 539.7 (0.86), 546.8 (0.55)", "LAK, whole hole": "533.1 (1.07), 537.5 (0.55), 539.9 (0.68), 546.9 (0.46)"}, "edge_eV": {"r²SCAN, whole hole": 531.35, "r²SCAN, half a hole": 531.22, "LAK, whole hole": 531.28}, "mean_energy_eV": {"r²SCAN, whole hole": 538.61, "r²SCAN, half a hole": 538.72, "LAK, whole hole": 538.57}}, {"O": "atom 89", "neighbours_(and_how_many_O_each_metal_has)": "Zn at 2.02 Å (4 O), In at 2.09 Å (6 O), In at 2.21 Å (6 O), In at 2.29 Å (6 O)", "initial-state_shift_in_r²SCAN_eV": -0.47, "cross-section_in_Mb_at_every_0.5_eV_from_528_eV": {"r²SCAN, whole hole": "0.00 0.00 0.00 0.00 0.02 0.05 0.09 0.17 0.32 0.54 0.77 0.99 1.09 0.94 0.69 0.58 0.55 0.55 0.64 0.83 0.96 0.84 0.67 0.62 0.63 0.60 0.54 0.49 0.43 0.39 0.33 0.30 0.29 0.27 0.25 0.25 0.25 0.26 0.27 0.28 0.31"}, "peaks_in_eV_(and_Mb)": {"r²SCAN, whole hole": "533.9 (1.09), 538.0 (0.96)", "r²SCAN, half a hole": "534.1 (1.09), 537.9 (1.07)", "LAK, whole hole": "533.9 (1.09), 538.0 (0.93)"}, "edge_eV": {"r²SCAN, whole hole": 531.79, "r²SCAN, half a hole": 531.62, "LAK, whole hole": 531.8}, "mean_energy_eV": {"r²SCAN, whole hole": 538.17, "r²SCAN, half a hole": 538.37, "LAK, whole hole": 538.18}}, {"O": "atom 117", "neighbours_(and_how_many_O_each_metal_has)": "In at 2.14 Å (5 O), In at 2.14 Å (6 O), In at 2.23 Å (6 O), In at 2.30 Å (6 O)", "initial-state_shift_in_r²SCAN_eV": -0.07, "cross-section_in_Mb_at_every_0.5_eV_from_528_eV": {"r²SCAN, whole hole": "0.00 0.00 0.00 0.00 0.01 0.03 0.09 0.18 0.34 0.65 0.99 1.17 1.10 0.86 0.66 0.58 0.58 0.56 0.58 0.66 0.70 0.71 0.75 0.77 0.69 0.54 0.45 0.44 0.43 0.37 0.30 0.27 0.25 0.24 0.24 0.24 0.25 0.28 0.30 0.30 0.33"}, "peaks_in_eV_(and_Mb)": {"r²SCAN, whole hole": "533.6 (1.18), 539.3 (0.77)", "r²SCAN, half a hole": "533.8 (1.21), 539.4 (1.02)", "LAK, whole hole": "533.6 (1.15), 539.4 (0.73)"}, "edge_eV": {"r²SCAN, whole hole": 531.76, "r²SCAN, half a hole": 531.64, "LAK, whole hole": 531.76}, "mean_energy_eV": {"r²SCAN, whole hole": 538.05, "r²SCAN, half a hole": 538.19, "LAK, whole hole": 538.06}}, {"O": "atom 149", "neighbours_(and_how_many_O_each_metal_has)": "In at 2.14 Å (6 O), In at 2.15 Å (7 O), In at 2.19 Å (6 O), In at 2.26 Å (5 O)", "initial-state_shift_in_r²SCAN_eV": -0.03, "cross-section_in_Mb_at_every_0.5_eV_from_528_eV": {"r²SCAN, whole hole": "0.00 0.00 0.00 0.00 0.01 0.02 0.07 0.16 0.34 0.67 1.09 1.19 0.80 0.44 0.37 0.41 0.56 0.79 0.92 0.94 0.89 0.88 0.89 0.78 0.65 0.57 0.48 0.42 0.36 0.31 0.30 0.29 0.24 0.23 0.24 0.26 0.27 0.27 0.28 0.31 0.34"}, "peaks_in_eV_(and_Mb)": {"r²SCAN, whole hole": "533.3 (1.22), 537.3 (0.95)", "r²SCAN, half a hole": "533.3 (1.29), 538.8 (1.16)", "LAK, whole hole": "533.3 (1.16), 537.3 (0.92)"}, "edge_eV": {"r²SCAN, whole hole": 531.78, "r²SCAN, half a hole": 531.63, "LAK, whole hole": 531.8}, "mean_energy_eV": {"r²SCAN, whole hole": 538.19, "r²SCAN, half a hole": 538.37, "LAK, whole hole": 538.22}}, {"O": "atom 95", "neighbours_(and_how_many_O_each_metal_has)": "Zn at 1.93 Å (4 O), In at 2.07 Å (6 O), In at 2.10 Å (5 O)", "initial-state_shift_in_r²SCAN_eV": -0.28, "cross-section_in_Mb_at_every_0.5_eV_from_528_eV": {"r²SCAN, whole hole": "0.00 0.00 0.00 0.01 0.03 0.08 0.20 0.41 0.61 0.77 0.90 0.88 0.74 0.65 0.55 0.47 0.48 0.51 0.54 0.55 0.58 0.63 0.66 0.67 0.65 0.59 0.60 0.62 0.58 0.49 0.40 0.34 0.34 0.36 0.37 0.36 0.33 0.34 0.35 0.34 0.35"}, "peaks_in_eV_(and_Mb)": {"r²SCAN, whole hole": "533.2 (0.92), 539.6 (0.67), 541.5 (0.62), 545.1 (0.37)", "r²SCAN, half a hole": "533.3 (0.99), 539.4 (0.78), 541.6 (0.80)", "LAK, whole hole": "533.1 (0.88), 539.2 (0.65), 541.6 (0.60), 545.1 (0.37)"}, "edge_eV": {"r²SCAN, whole hole": 531.14, "r²SCAN, half a hole": 530.95, "LAK, whole hole": 531.06}, "mean_energy_eV": {"r²SCAN, whole hole": 538.47, "r²SCAN, half a hole": 538.58, "LAK, whole hole": 538.43}}, {"O": "atom 98", "neighbours_(and_how_many_O_each_metal_has)": "In at 2.14 Å (6 O), In at 2.14 Å (5 O), Zn at 2.15 Å (5 O), In at 2.25 Å (6 O)", "initial-state_shift_in_r²SCAN_eV": 0.06, "cross-section_in_Mb_at_every_0.5_eV_from_528_eV": {"r²SCAN, whole hole": "0.00 0.00 0.00 0.00 0.02 0.05 0.12 0.26 0.47 0.76 0.96 0.94 0.88 0.85 0.80 0.70 0.56 0.50 0.45 0.45 0.52 0.68 0.78 0.79 0.76 0.68 0.60 0.55 0.48 0.39 0.33 0.31 0.30 0.30 0.31 0.31 0.32 0.34 0.31 0.30 0.32"}, "peaks_in_eV_(and_Mb)": {"r²SCAN, whole hole": "533.2 (0.97), 539.2 (0.79), 546.5 (0.34)", "r²SCAN, half a hole": "533.4 (1.08), 539.6 (0.92)", "LAK, whole hole": "533.1 (0.92), 539.2 (0.75), 546.4 (0.33)"}, "edge_eV": {"r²SCAN, whole hole": 531.48, "r²SCAN, half a hole": 531.36, "LAK, whole hole": 531.43}, "mean_energy_eV": {"r²SCAN, whole hole": 538.28, "r²SCAN, half a hole": 538.41, "LAK, whole hole": 538.29}}, {"O": "atom 91", "neighbours_(and_how_many_O_each_metal_has)": "Zn at 2.09 Å (4 O), In at 2.11 Å (5 O), In at 2.16 Å (5 O), In at 2.21 Å (6 O)", "initial-state_shift_in_r²SCAN_eV": 0.56, "cross-section_in_Mb_at_every_0.5_eV_from_528_eV": {"r²SCAN, whole hole": "0.00 0.00 0.00 0.00 0.00 0.01 0.05 0.14 0.32 0.56 0.83 0.97 0.89 0.82 0.90 0.91 0.88 0.90 0.92 0.89 0.79 0.67 0.56 0.48 0.46 0.45 0.38 0.32 0.31 0.31 0.31 0.30 0.29 0.28 0.28 0.30 0.32 0.30 0.29 0.30 0.30"}, "peaks_in_eV_(and_Mb)": {"r²SCAN, whole hole": "533.5 (0.97), 535.3 (0.92), 536.9 (0.92)", "r²SCAN, half a hole": "533.6 (0.99), 537.2 (1.19)", "LAK, whole hole": "533.5 (0.92), 535.2 (0.94)"}, "edge_eV": {"r²SCAN, whole hole": 531.82, "r²SCAN, half a hole": 531.67, "LAK, whole hole": 531.79}, "mean_energy_eV": {"r²SCAN, whole hole": 538.06, "r²SCAN, half a hole": 538.24, "LAK, whole hole": 538.03}}, {"O": "atom 108", "neighbours_(and_how_many_O_each_metal_has)": "In at 2.12 Å (5 O), In at 2.17 Å (5 O), In at 2.22 Å (6 O)", "initial-state_shift_in_r²SCAN_eV": 0.33, "cross-section_in_Mb_at_every_0.5_eV_from_528_eV": {"r²SCAN, whole hole": "0.00 0.00 0.00 0.00 0.01 0.05 0.14 0.33 0.63 1.01 1.23 1.18 0.90 0.62 0.51 0.49 0.52 0.53 0.54 0.57 0.63 0.68 0.71 0.68 0.56 0.48 0.42 0.38 0.37 0.36 0.34 0.30 0.27 0.25 0.24 0.24 0.25 0.29 0.33 0.35 0.37"}, "peaks_in_eV_(and_Mb)": {"r²SCAN, whole hole": "533.1 (1.24), 539.1 (0.71)", "r²SCAN, half a hole": "533.3 (1.44), 538.9 (0.88)", "LAK, whole hole": "533.1 (1.19), 539.2 (0.68)"}, "edge_eV": {"r²SCAN, whole hole": 531.33, "r²SCAN, half a hole": 531.13, "LAK, whole hole": 531.32}, "mean_energy_eV": {"r²SCAN, whole hole": 537.84, "r²SCAN, half a hole": 537.86, "LAK, whole hole": 537.84}}], "mean_spectrum_of_those_atoms": {"cross-section_in_Mb_at_every_0.5_eV_from_528_eV": {"r²SCAN, whole hole": "0.00 0.00 0.00 0.00 0.01 0.04 0.11 0.25 0.45 0.72 0.98 1.04 0.89 0.73 0.64 0.59 0.58 0.60 0.64 0.68 0.70 0.71 0.70 0.68 0.64 0.57 0.50 0.46 0.43 0.38 0.34 0.31 0.29 0.29 0.29 0.29 0.30 0.31 0.33 0.33 0.34", "r²SCAN, half a hole": "0.00 0.00 0.00 0.01 0.04 0.09 0.17 0.28 0.46 0.71 1.00 1.11 0.98 0.82 0.74 0.70 0.68 0.69 0.75 0.81 0.84 0.86 0.87 0.87 0.80 0.70 0.65 0.61 0.55 0.48 0.42 0.38 0.36 0.35 0.34 0.33 0.34 0.36 0.36 0.36 0.38", "LAK, whole hole": "0.00 0.00 0.00 0.00 0.02 0.05 0.12 0.26 0.46 0.71 0.95 1.00 0.87 0.72 0.64 0.58 0.56 0.58 0.62 0.66 0.68 0.67 0.67 0.65 0.61 0.54 0.49 0.45 0.42 0.38 0.34 0.31 0.29 0.29 0.28 0.29 0.30 0.31 0.32 0.32 0.33"}, "peaks_in_eV_(and_Mb)": {"r²SCAN, whole hole": "533.3 (1.05), 538.2 (0.71)", "r²SCAN, half a hole": "533.4 (1.12), 539.2 (0.87)", "LAK, whole hole": "533.3 (1.01), 538.1 (0.68)"}, "edge_eV": {"r²SCAN, whole hole": 531.51, "r²SCAN, half a hole": 531.37, "LAK, whole hole": 531.47}, "mean_energy_eV": {"r²SCAN, whole hole": 538.21, "r²SCAN, half a hole": 538.34, "LAK, whole hole": 538.2}}, "run_times": ["r²SCAN ground state, with core levels and field gradients, in VASP (174 atoms): 717 s on 16 vCPUs (AMD EPYC).", "r²SCAN single point with a core hole, and its absorption at that density, in VASP, 8 runs (174 atoms): 1,502 to 2,615 s each on 16 vCPUs (AMD EPYC, Intel Xeon).", "r²SCAN single point with half a core hole, and its absorption at that density, in VASP, 8 runs (174 atoms): 1,556 to 2,811 s each on 16 vCPUs (AMD EPYC, Intel Xeon).", "LAK single point with a core hole, and its absorption at that density, in VASP, 8 runs (174 atoms): 1,579 to 4,801 s each on 16 vCPUs (AMD EPYC, Intel Xeon).", "LAK ground state, with core levels and field gradients, in VASP (174 atoms): 874 s on 16 vCPUs (Intel Xeon)."]}